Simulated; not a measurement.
{"material": "Fdd2 Ag₂O₃(010) on Pnma GeSe(001)", "family": "junctions of semiconductors and insulators", "design": {"substrate": "GeSe", "film": "Ag2O3", "fit": 1}, "method": "One abrupt interface between two stoichiometric slabs in vacuum, at 0 K, with the film strained to the substrate. Indices are on the axes of each space group's standard setting. Each crystal was relaxed beforehand in r²SCAN+rVV10 in VASP. The learned potential PET-MAD ranked its faces and endings, and with D3 chose the arrangement, and but for magnetic metals and some other magnets set the film's thinning and inner displacements and each slab's far face, which DFT holds as they are. r²SCAN+rVV10 in our DFT code (PAW, 480 eV, dipole correction) relaxed up to 6 Å on each side of the interface, and the same atoms of each slab alone, for up to three pairs of endings. The values are those of the pair with the highest work of separation less the cost of its two cuts, which is the potential's less what the bare slabs gain in DFT. Band edges are those of the unstrained bulk crystals in HSE06, plus any spin–orbit shift from r²SCAN in VASP, lined up by the atoms' potentials in each slab's middle, and followed to the interface along any field there.", "check_against_measurements": {"summary": "The valence offsets were compared with published measurements on 103 pairs, whatever face was measured, and the conduction offsets on 40, many of them derived from measured gaps. They were 0.91 and 0.93 eV off (root mean square). Half of the valence offsets were within 0.38 eV, but 19 missed by over 1 eV, and the worst by 3.9 eV. Sorted afterwards, those with a face that is said to be made neutral by a partly filled plane, or with a warning of a field, did no better than predicting no change, and those with a gap of over 6 eV were about 1.2 eV off. The work and the dipole are unchecked. About a fifth of the library was added after this comparison: most of its magnets, ordered alloys and semimetals, every crystal of over 24 atoms, and those with Pr, Nd or a noble gas.", "properties": {"valence offset": {"bar": "missed, with a mean error in a change of 0.92 eV, against a bar of 0.35 and 1.76 for predicting no change", "least_change_taken_as_resolved": "0.95 eV"}, "conduction offset": {"bar": "missed, with a mean error in a change of 0.70 eV, against a bar of 0.35 and 1.42 for predicting no change", "least_change_taken_as_resolved": "0.95 eV"}}}, "known_limit": "Our DFT code often warns that a k-mesh, which is shifted off Γ, lacks the crystal's symmetry. For 107 bulk crystals with that warning, the HSE06 gaps were within 0.1 eV of VASP's. Its effect on the slabs is untested.", "warnings": ["Nothing tests how far the two crystals would react in time, or whether this interface could be grown. Other faces, endings or oxygen contents can give very different values."], "caution": "Some of these results are doubtful; see the notes after them.", "substrate": {"formula": "GeSe", "space_group": "Pnma", "lattice_lengths_A": [10.904, 3.785, 4.571], "face": "(001)", "cells_in_the_ending": 1, "outer_planes_before_relaxing": "Ge, Se₂ at 1.8 Å, Ge at 2.3 Å", "on_the_relaxed_bare_face": "each element's outermost atom lies at a depth of 0.0 Å for Ge and 1.2 Å for Se", "hse06_gap_eV": 1.33, "r2scan_rvv10_gap_without_spin_orbit_coupling_eV": 1.04, "spin_orbit_coupling_included": true, "bare_ionisation_energy_eV": 4.86, "bare_electron_affinity_eV": 3.53}, "film": {"formula": "Ag2O3", "space_group": "Fdd2", "lattice_lengths_A": [10.478, 12.9, 3.621], "face": "(010)", "cells_in_the_ending": 1, "outer_planes_before_relaxing": "O, Ag at 0.5 Å, O at 1.1 Å, Ag at 1.7 Å", "on_the_relaxed_bare_face": "each element's outermost atom lies at a depth of 0.0 Å for O and 0.5 Å for Ag", "note": "The lattice lengths are the unstrained crystal's, and the bare levels the strained film's.", "hse06_gap_eV": 1.7, "r2scan_rvv10_gap_without_spin_orbit_coupling_eV": 0.71, "spin_orbit_coupling_included": true, "bare_ionisation_energy_eV": 7.76, "bare_electron_affinity_eV": 6.06}, "fit": "2 cells of Ag₂O₃(010) on 1 of GeSe(001), with [001] along [010], in 41.3 Å² and 110 atoms; the film is strained by +4.5% and +4.1% in the plane and −3.2% along its normal", "values": {"valence_offset_eV": -1.32, "conduction_offset_eV": -0.95, "work_of_separation_J_per_m2": 3.29, "shortest_distance_across_A": 1.74, "interface_dipole_eV": 1.58, "alignment": "staggered (type II), with the lower conduction edge in Ag₂O₃ and the higher valence edge in GeSe"}, "standard_errors": {}, "definitions": {"valence_offset_eV": "The film's valence edge less the substrate's.", "conduction_offset_eV": "The film's conduction edge less the substrate's.", "work_of_separation_J_per_m2": "The energy to part the interface into two relaxed slabs, with the film still strained.", "shortest_distance_across_A": "The shortest distance between an atom of the substrate and one of the film.", "interface_dipole_eV": "How far joining raises the film's levels against the substrate's, from where a common vacuum level puts them."}, "search": ["the learned potential PET-MAD, with D3's dispersion, relaxed 32 placings, and has a work of separation of 3.04 J/m² for this one", "GeSe ends, before relaxing and in one cell of its face, in Ge, Se₂ at 1.8 Å, Ge at 2.3 Å", "Ag₂O₃ ends, before relaxing and in one cell of its face, in O, Ag at 0.5 Å, O at 1.1 Å, Ag at 1.7 Å"], "other_endings": [], "bonding": "shortest distance across 1.74 Å (O–Ge, the film's atom first); contacts within 1.17 times their covalent radii and 0.7 Å of both atoms' shortest: O–Ge 12.1 per nm² at 1.74–1.87 Å, O–Se 2.4 per nm² at 1.81 Å", "structure": {"cell_A": [[3.785, 0.0, 0.0], [0.0, 10.904, 0.0], [0.0, 0.0, 60.48]], "symbols": "Ge Se Se Ge Ge Se Se Ge Ge Se Se Ge Ge Se Se Ge Ge Se Se Ge Ge Se Se Ge Ge Se Se Ge Ge Se Se Ge Ge Se Se Ge Ge Se Se Ge O Ag O Ag O O Ag O Ag O O Ag O Ag O O Ag O Ag O O Ag O Ag O O Ag O Ag O O Ag O Ag O O Ag O Ag O O Ag O Ag O O Ag O Ag O O Ag O Ag O O Ag O Ag O O Ag O Ag O O Ag O Ag O", "substrate_atoms": 40, "positions_from_the_learned_potential_A": [[2.84, 0.51, 7.77], [0.95, 1.53, 9.13], [2.84, 9.2, 9.05], [0.94, 4.1, 9.59], [0.94, 9.58, 10.73], [2.84, 3.81, 11.26], [0.95, 7.09, 11.34], [2.84, 1.29, 11.91], [2.84, 6.82, 13.04], [0.95, 1.61, 13.6], [2.84, 9.29, 13.7], [0.95, 4.11, 14.18], [0.95, 9.56, 15.4], [2.84, 3.84, 15.88], [0.95, 7.06, 15.99], [2.84, 1.34, 16.47], [2.84, 6.8, 17.69], [0.95, 1.61, 18.17], [2.84, 9.29, 18.27], [0.95, 4.11, 18.75], [0.95, 9.56, 19.97], [2.84, 3.84, 20.45], [0.95, 7.06, 20.56], [2.84, 1.34, 21.04], [2.84, 6.8, 22.26], [0.95, 1.61, 22.74], [2.84, 9.29, 22.84], [0.95, 4.11, 23.32], [0.95, 9.56, 24.55], [2.84, 3.84, 25.02], [0.98, 7.05, 24.91], [2.79, 1.36, 25.56], [2.88, 7.13, 26.62], [0.91, 1.61, 27.3], [2.9, 9.58, 26.6], [0.92, 4.08, 27.62], [1.64, 1.08, 30.57], [2.82, 3.98, 29.36], [1.18, 7.86, 29.49], [3.09, 8.65, 30.77], [2.43, 0.05, 52.71], [1.15, 1.42, 52.21], [1.67, 8.28, 51.96], [2.8, 9.76, 51.2], [0.44, 0.26, 50.67], [3.21, 8.45, 49.67], [3.69, 1.55, 49.21], [2.47, 0.1, 48.63], [3.67, 9.55, 48.04], [3.21, 2.66, 47.6], [0.37, 10.83, 46.53], [2.75, 1.39, 46.09], [3.43, 8.29, 45.5], [0.86, 9.74, 44.91], [2.27, 0.3, 44.47], [1.32, 8.47, 43.41], [1.8, 1.56, 42.97], [0.6, 0.11, 42.38], [1.8, 9.57, 41.79], [1.32, 2.66, 41.35], [2.26, 10.83, 40.28], [0.86, 1.39, 39.84], [1.54, 8.29, 39.26], [2.75, 9.74, 38.67], [0.38, 0.3, 38.23], [3.22, 8.47, 37.16], [3.69, 1.6, 36.72], [2.51, 0.14, 36.09], [3.76, 9.59, 35.63], [3.25, 2.66, 35.07], [0.5, 10.64, 34.06], [2.75, 1.07, 33.57], [3.27, 7.98, 32.39], [1.87, 9.35, 33.25], [2.77, 10.39, 31.09], [0.54, 5.5, 52.71], [3.04, 6.87, 52.21], [3.56, 2.83, 51.96], [0.91, 4.31, 51.2], [2.33, 5.72, 50.67], [1.32, 3.0, 49.67], [1.8, 7.0, 49.21], [0.58, 5.55, 48.63], [1.78, 4.1, 48.04], [1.32, 8.11, 47.6], [2.26, 5.38, 46.53], [0.86, 6.84, 46.09], [1.54, 2.84, 45.5], [2.75, 4.29, 44.91], [0.38, 5.75, 44.47], [3.22, 3.02, 43.41], [3.7, 7.02, 42.97], [2.49, 5.56, 42.38], [3.69, 4.11, 41.79], [3.21, 8.11, 41.35], [0.37, 5.38, 40.28], [2.75, 6.84, 39.84], [3.43, 2.84, 39.26], [0.86, 4.29, 38.67], [2.27, 5.75, 38.23], [1.32, 3.02, 37.16], [1.78, 7.03, 36.69], [0.6, 5.59, 35.86], [1.89, 4.05, 35.46], [1.2, 8.04, 34.96], [2.42, 5.01, 33.73], [3.74, 6.53, 34.08], [1.25, 1.72, 32.16], [3.14, 3.56, 32.35], [3.04, 2.42, 30.27]], "relaxed_positions_A": [[2.84, 0.51, 7.77], [0.95, 1.53, 9.13], [2.84, 9.2, 9.05], [0.94, 4.1, 9.59], [0.94, 9.58, 10.73], [2.84, 3.81, 11.26], [0.95, 7.09, 11.34], [2.84, 1.29, 11.91], [2.84, 6.82, 13.04], [0.95, 1.61, 13.6], [2.84, 9.29, 13.7], [0.95, 4.11, 14.18], [0.95, 9.56, 15.4], [2.84, 3.84, 15.88], [0.95, 7.06, 15.99], [2.84, 1.34, 16.47], [2.84, 6.8, 17.69], [0.95, 1.61, 18.17], [2.84, 9.29, 18.27], [0.95, 4.11, 18.75], [0.95, 9.56, 19.97], [2.84, 3.84, 20.45], [0.95, 7.06, 20.56], [2.84, 1.34, 21.04], [2.84, 6.8, 22.26], [0.95, 1.61, 22.74], [2.84, 9.29, 22.84], [0.95, 4.11, 23.32], [0.95, 9.56, 24.55], [2.84, 3.84, 25.02], [0.98, 7.02, 24.93], [2.89, 1.42, 25.75], [2.88, 7.1, 26.64], [1.01, 1.74, 27.46], [2.88, 9.58, 26.58], [1.01, 4.18, 27.97], [1.82, 0.95, 30.75], [2.91, 3.83, 29.77], [1.2, 7.94, 29.4], [3.11, 8.71, 30.66], [2.3, 0.1, 52.65], [1.01, 1.48, 52.15], [1.54, 8.33, 51.9], [2.67, 9.81, 51.14], [0.31, 0.32, 50.6], [3.08, 8.51, 49.61], [3.56, 1.61, 49.15], [2.34, 0.16, 48.57], [3.54, 9.61, 47.97], [3.08, 2.71, 47.54], [0.24, 10.89, 46.47], [2.62, 1.45, 46.02], [3.3, 8.35, 45.44], [0.73, 9.8, 44.85], [2.14, 0.35, 44.41], [1.19, 8.53, 43.34], [1.67, 1.62, 42.91], [0.46, 0.17, 42.32], [1.67, 9.62, 41.73], [1.19, 2.71, 41.29], [2.13, 10.89, 40.22], [0.73, 1.45, 39.78], [1.41, 8.35, 39.19], [2.62, 9.8, 38.61], [0.25, 0.35, 38.17], [3.09, 8.53, 37.1], [3.56, 1.65, 36.67], [2.3, 0.21, 36.01], [3.58, 9.61, 35.51], [3.08, 2.6, 34.93], [0.26, 10.64, 33.85], [1.77, 1.1, 34.18], [3.19, 8.04, 32.27], [1.69, 9.3, 33.06], [3.09, 10.51, 30.8], [0.41, 5.56, 52.65], [2.91, 6.93, 52.15], [3.43, 2.88, 51.9], [0.77, 4.36, 51.14], [2.2, 5.77, 50.6], [1.19, 3.05, 49.61], [1.67, 7.06, 49.15], [0.45, 5.61, 48.57], [1.65, 4.15, 47.97], [1.19, 8.16, 47.54], [2.13, 5.44, 46.47], [0.73, 6.9, 46.02], [1.41, 2.9, 45.44], [2.62, 4.35, 44.85], [0.25, 5.8, 44.41], [3.09, 3.08, 43.34], [3.57, 7.07, 42.91], [2.36, 5.62, 42.32], [3.56, 4.17, 41.73], [3.08, 8.16, 41.29], [0.24, 5.44, 40.22], [2.62, 6.9, 39.78], [3.3, 2.9, 39.19], [0.73, 4.35, 38.61], [2.14, 5.8, 38.17], [1.19, 3.08, 37.1], [1.64, 7.06, 36.63], [0.52, 5.61, 35.76], [1.75, 4.08, 35.38], [0.98, 8.06, 34.97], [2.29, 4.85, 33.58], [3.55, 6.53, 33.94], [1.46, 1.84, 32.25], [3.84, 3.53, 32.74], [3.1, 2.05, 29.97]], "largest_force_eV_per_A": 0.061}, "notes_on_the_results": {"warnings": ["The slab of Ag₂O₃ carries a field, by which its levels are put 0.14 eV lower at the interface than in its middle. The values are less sure for that.", "The joined cell has rearranged, moving an atom of Ge in GeSe by 2.9 Å and an atom of O in Ag₂O₃ by 4.3 Å, and another search could end elsewhere.", "The crystals have begun to react or mix, and the values include that. These atoms have lost at least half of their shortest bonds to their own crystal, and are bonded to the other: 1 Ge of GeSe (from Se to O), 1 O of Ag₂O₃ (from Ag to Ge) and 1 O of Ag₂O₃ (from Ag to Se).", "The calculated cell of GeSe differs in shape from its measured one by over 5%, so the fit and the strains may not be the real crystal's."]}, "run_times": ["structure search with the learned potential PET-MAD and D3 (110 atoms): 258 s on 16 vCPUs (Intel Xeon).", "r²SCAN+rVV10 potentials and edges of a bulk crystal in our DFT code, 2 runs (8 to 10 atoms): 7 to 10 s each on 16 vCPUs (AMD EPYC, Intel Xeon).", "HSE06 band edges of a bulk crystal in our DFT code, 2 runs (8 to 10 atoms): 10 to 29 s each on 16 vCPUs (AMD EPYC, Intel Xeon).", "r²SCAN+rVV10 relaxation of a slab in our DFT code, 3 runs (40 to 110 atoms): 51 to 444 s each on 16 vCPUs (AMD EPYC, Intel Xeon).", "r²SCAN+rVV10 single point of a slab in our DFT code, 3 runs (40 to 110 atoms): 28 to 169 s each on 16 vCPUs (AMD EPYC, Intel Xeon)."]}